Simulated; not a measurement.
{"material": "amorphous Ge₃₀Sb₂₁Se₄₉", "family": "selector and phase-change alloys", "design": {"base": "Se", "second": "Sb", "second_percent": 21, "third": "Ge", "third_percent": 30, "fourth": null, "fourth_percent": 0}, "nominal_atomic_percent": {"Ge": 30.0, "Sb": 21.0, "Se": 49.0}, "method": "One cell of this glass, which learned potentials quenched from the melt and DFT then relaxed. One cell's values scatter about the glass's. The melts were cooled under a load, which was chosen to bring six trial glasses near their measured densities. So fast a quench leaves more disorder than a real glass has, and the composition may really crystallise or unmix. VASP then calculated the cells in r²SCAN+rVV10 at one k-point, without spin. A cell counts as relaxed if no force is over 0.15 eV/Å. A learned potential proposes how the ions follow a strain or a field, and directions in which it slides are pinned. That can leave one cell's modulus a fifth too high. The moduli are Voigt's averages, an upper bound. Neighbours are counted within 0.4 Å of the sum of their covalent radii but not across four-membered rings, and their means are over the atoms. The mean bond length averages each kind of bond's median. The formation energy is from the elements' crystals and molecules, whose runs had their own cutoff and k-meshes, with no correction. The electrons' responses are plain r²SCAN's. The spectrum is of independent electrons on a finer mesh, with the empty bands raised by HSE06's shift. Tauc's line is fitted where α is 100,000 to 400,000 per cm. The index is at 1550 nm, from that spectrum alone. The index leaves out the defects' absorption, below the Tauc gap or under 0.25 eV in r²SCAN. A nearly gapless cell's index can be a fifth from the others'.", "check_against_measurements": {"summary": "Against measurements on chalcogenide films and glasses, this method's mean error, and its root-mean-square error in a change, were: density 3% low and 4% (32 cases, and 1 with no value); Young's modulus 14% low and 20% (32 cases); index 7% high and 11% (18 cases); dielectric constant κ 4% high and 24% (8 cases, and 2 with no value); Tauc gap 22% low and 29% (27 cases). Over amorphous materials of all sorts, they were 1% high and 2% for 50 bond lengths, and 1% high and 13% for 53 coordination numbers. Between like materials the Tauc gap did no better than predicting no change. There were too few cases to judge dielectric constant κ. No formation energy or thermal conductivity was compared.", "properties": {"density": {"bar": "met", "least_change_taken_as_resolved": "10%"}, "Young's modulus": {"bar": "missed, with an error in a change of 20%, against a bar of 13% and 44% for predicting no change", "least_change_taken_as_resolved": "22%"}, "refractive index": {"bar": "missed, with an error in a change of 11%, against a bar of 3.5% and 22% for predicting no change", "least_change_taken_as_resolved": "13%"}, "mean bond length": {"bar": "missed, with an error in a change of 2.7% among films, against a bar of 2% and 22% for predicting no change", "least_change_taken_as_resolved": "4%"}, "mean coordination number": {"bar": "missed, with an error in a change of 13% (15% among films), against a bar of 10% and 69% for predicting no change", "least_change_taken_as_resolved": "17%"}}, "failed": {"Tauc gap, between like materials": "an error in a change of 29%, against a bar of 9% and 24% for predicting no change"}}, "atoms_in_the_cell": {"Ge": 29, "Sb": 20, "Se": 47}, "density_g_per_cm3": 5.047, "youngs_modulus_gpa": 26.186, "mean_coordination": 2.833, "mean_bond_length_angstrom": 2.548, "formation_energy_ev_per_atom": -0.111, "bulk_modulus_gpa": 20.703, "shear_modulus_gpa": 10.156, "failures": [], "structure_from_the_learned_potential": {"cubic_cell_side_angstrom": 13.883, "positions_angstrom": {"Ge": [[4.477, 12.413, 11.66], [0.673, 1.326, 11.374], [8.786, 13.435, 2.974], [3.505, 4.857, 9.68], [9.451, 11.732, 0.028], [9.554, 1.119, 4.685], [3.144, 11.453, 0.921], [2.188, 8.462, 2.812], [11.469, 2.628, 4.205], [7.102, 6.196, 13.156], [5.838, 7.843, 1.586], [7.054, 4.733, 11.124], [13.85, 9.471, 0.046], [7.503, 2.513, 5.091], [2.067, 4.25, 7.699], [10.849, 2.883, 11.087], [1.59, 10.214, 6.022], [7.803, 4.045, 0.713], [13.846, 3.046, 4.85], [10.78, 10.906, 11.846], [12.502, 2.175, 0.656], [0.836, 2.188, 6.974], [2.661, 13.268, 8.613], [12.763, 6.613, 11.929], [11.143, 12.945, 10.175], [0.995, 11.244, 11.233], [12.671, 10.219, 7.238], [12.831, 1.654, 8.541], [9.815, 6.52, 10.917]], "Sb": [[5.126, 5.288, 2.825], [8.381, 7.579, 5.337], [5.065, 9.795, 7.191], [9.574, 7.577, 2.682], [7.525, 13.568, 13.405], [6.182, 0.251, 10.454], [7.02, 11.477, 3.468], [13.117, 5.651, 5.359], [1.298, 7.185, 10.824], [11.391, 9.49, 3.861], [0.269, 5.084, 2.012], [2.156, 1.283, 1.309], [5.734, 5.902, 7.079], [11.459, 8.038, 6.317], [8.932, 10.34, 5.228], [4.747, 1.958, 6.963], [10.127, 1.218, 8.62], [8.009, 9.671, 1.415], [7.618, 11.163, 7.629], [6.632, 9.675, 11.066]], "Se": [[3.222, 13.249, 2.63], [10.944, 4.994, 12.489], [8.133, 2.945, 12.276], [12.989, 11.513, 13.015], [13.566, 13.443, 9.7], [4.308, 9.524, 2.586], [0.942, 9.778, 8.272], [10.712, 12.623, 1.843], [2.302, 12.967, 12.557], [0.416, 5.95, 7.701], [2.195, 0.403, 6.313], [11.651, 7.684, 10.08], [2.575, 5.233, 11.826], [5.269, 3.378, 10.272], [1.851, 3.257, 3.274], [5.597, 11.628, 13.676], [7.716, 8.81, 8.793], [0.236, 3.741, 13.652], [12.348, 7.675, 0.209], [10.919, 11.067, 8.56], [7.457, 1.065, 1.702], [2.65, 1.533, 9.886], [5.527, 1.271, 4.58], [8.756, 7.923, 12.483], [1.958, 9.116, 12.643], [13.275, 3.312, 10.198], [7.856, 12.069, 10.628], [10.86, 4.361, 5.774], [3.672, 4.727, 5.91], [11.082, 3.56, 2.016], [4.193, 10.513, 10.23], [13.651, 0.428, 1.786], [7.455, 4.7, 4.012], [5.223, 13.42, 8.096], [7.244, 2.851, 7.417], [5.123, 7.559, 13.194], [1.738, 7.977, 5.079], [10.079, 13.567, 6.448], [13.604, 11.584, 5.469], [8.585, 5.32, 9.331], [3.6, 11.344, 5.641], [5.633, 7.915, 5.301], [4.38, 6.986, 9.053], [5.286, 3.832, 0.743], [0.589, 10.174, 2.219], [11.313, 1.157, 12.783], [2.307, 6.585, 1.336]]}}, "structure_relaxed_by_dft": {"cubic_cell_side_angstrom": 13.951, "positions_angstrom": {"Ge": [[4.56, 12.524, 11.736], [0.577, 1.445, 11.474], [8.862, 13.488, 3.043], [3.51, 4.936, 9.705], [9.697, 11.715, 0.198], [9.535, 1.14, 4.795], [3.149, 11.685, 0.951], [2.229, 8.53, 2.8], [11.516, 2.611, 4.334], [7.165, 6.151, 13.101], [5.962, 7.607, 1.668], [7.101, 4.697, 11.06], [0.052, 9.44, 0.049], [7.452, 2.539, 5.054], [2.063, 4.298, 7.771], [10.685, 2.942, 11.332], [1.579, 10.349, 5.926], [7.781, 3.945, 0.563], [13.884, 3.106, 4.936], [10.912, 11.015, 11.965], [12.522, 2.197, 0.751], [0.823, 2.224, 7.053], [2.623, 13.379, 8.765], [13.181, 6.406, 11.84], [11.202, 13.02, 10.22], [1.156, 11.297, 11.362], [12.736, 10.327, 7.233], [12.862, 1.773, 8.646], [10.011, 6.484, 11.018]], "Sb": [[5.008, 5.098, 2.755], [8.456, 7.652, 5.308], [4.954, 9.799, 7.066], [9.508, 7.646, 2.601], [7.738, 13.503, 13.48], [6.406, 0.196, 10.493], [7.1, 11.491, 3.425], [13.205, 5.768, 5.395], [1.505, 7.676, 10.754], [11.404, 9.417, 3.921], [0.167, 5.218, 2.023], [2.126, 1.441, 1.344], [5.819, 5.857, 6.991], [11.526, 8.071, 6.458], [8.962, 10.426, 5.259], [4.748, 1.957, 7.053], [10.156, 1.266, 8.74], [8.036, 9.783, 1.289], [7.503, 11.143, 7.675], [6.639, 9.606, 11.142]], "Se": [[3.186, 13.459, 2.677], [10.716, 4.967, 12.742], [7.972, 2.763, 12.217], [13.153, 11.529, 13.105], [13.602, 13.595, 9.789], [4.368, 9.458, 2.445], [0.973, 9.998, 8.21], [10.868, 12.81, 1.993], [2.388, 13.125, 12.637], [0.355, 5.973, 7.764], [2.16, 0.376, 6.433], [11.829, 7.672, 10.171], [2.432, 5.444, 11.725], [5.235, 3.38, 10.232], [1.787, 3.35, 3.335], [5.645, 11.726, 13.75], [7.737, 8.807, 8.816], [0.181, 3.775, 13.81], [12.574, 7.622, 0.129], [11.009, 11.113, 8.645], [7.543, 0.979, 1.651], [2.561, 1.611, 9.966], [5.489, 1.236, 4.65], [8.78, 7.933, 12.465], [2.126, 9.254, 12.791], [13.236, 3.393, 10.352], [7.939, 11.986, 10.652], [10.95, 4.42, 5.856], [3.669, 4.691, 5.947], [11.105, 3.547, 2.129], [4.224, 10.61, 10.337], [13.738, 0.463, 1.847], [7.434, 4.652, 3.858], [5.217, 13.484, 8.21], [7.242, 2.915, 7.399], [5.156, 7.429, 13.289], [1.735, 8.074, 5.087], [10.09, 13.656, 6.606], [13.581, 11.614, 5.342], [8.736, 5.324, 9.378], [3.626, 11.445, 5.508], [5.683, 7.973, 5.239], [4.563, 6.958, 9.007], [5.266, 3.698, 0.611], [0.626, 10.251, 2.218], [11.298, 1.176, 12.968], [2.312, 6.607, 1.39]]}}, "run_times": ["melt and quench on a learned NEP in LAMMPS, and an anneal on PET-MAD-S 1.6, 6 runs (96 to 104 atoms): 1,001 to 1,107 s each on 4 vCPUs (AMD EPYC).", "r²SCAN+rVV10 relaxation in VASP, 6 runs (96 to 104 atoms): 637 to 1,525 s each on 16 vCPUs (AMD EPYC, Intel Xeon).", "r²SCAN response to a field in VASP, 3 runs (96 to 104 atoms): 1,897 to 4,216 s each on 16 vCPUs (AMD EPYC, Intel Xeon).", "r²SCAN+rVV10 force constants in VASP, 2 runs (96 to 104 atoms): 423 to 744 s each on 16 vCPUs (AMD EPYC, Intel Xeon).", "r²SCAN+rVV10 elastic constants in VASP, 6 runs (96 to 104 atoms): 705 to 1,530 s each on 16 vCPUs (AMD EPYC, Intel Xeon).", "HSE06 levels in VASP, 4 runs (96 to 104 atoms): 126 to 220 s each on 16 vCPUs (AMD EPYC, Intel Xeon).", "r²SCAN optical spectrum in VASP, 4 runs (96 to 104 atoms): 343 to 591 s each on 16 vCPUs (AMD EPYC, Intel Xeon).", "r²SCAN response to a field in VASP, with no result: 112 s on 16 vCPUs (AMD EPYC)."]}